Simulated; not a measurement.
{"formula": "Ba2PdCuSb2", "space_group": "P-6m2", "property": "electric field gradients and quadrupole couplings", "method": {"name": "r²SCAN+rVV10", "program": "our DFT code", "known_error": "In our tests on 74 crystals, 83 quadrupole couplings of various elements lay typically 10% from the measured ones, and within 25% four times in five, though small ones can be far off."}, "notes": ["The gradients are for atoms at rest. Vzz is the tensor's principal value of largest size. A coupling is the size of eQVzz/h, for the isotope's tabulated quadrupole moment Q (Stone, IAEA, INDC(NDS)-0833, 2021). A site's number counts its element's sites in the structure's order.", "Spin–orbit coupling is left out, which can move the gradients at and beside Sb. In our tests it moved some heavy elements' by next to nothing, and Bi's in Bi₂Se₃ by over half.", "The gradient at Pd is what is left of large parts that cancel. In our repeats of gradients over 0.3 × 10²¹ V/m² that passed our other checks, our DFT code's and VASP's sizes differed by over a quarter at 3 of 36 sites of Pd and 12 of 55 of Pt."], "caution": "Some of these results are doubtful; see the notes after them.", "values": {"sites": {"Ba": {"Vzz_1e21_V_per_m2": -4.75, "asymmetry": 0.0, "isotope": "137Ba", "quadrupole_coupling_size_MHz": 27.1, "highest_NQR_line_MHz": 13.5}, "Pd": {"Vzz_1e21_V_per_m2": 6.61, "asymmetry": 0.0, "isotope": "105Pd", "quadrupole_coupling_size_MHz": 106, "highest_NQR_line_MHz": 31.7}, "Cu": {"Vzz_1e21_V_per_m2": 6.58, "asymmetry": 0.0, "Vzz_axis": "along c", "isotope": "63Cu", "quadrupole_coupling_size_MHz": 35.0, "highest_NQR_line_MHz": 17.5}, "Sb1": {"Vzz_1e21_V_per_m2": -14.2, "asymmetry": 0.0, "isotope": "121Sb", "quadrupole_coupling_size_MHz": 187, "highest_NQR_line_MHz": 56.1}, "Sb2": {"Vzz_1e21_V_per_m2": -17.2, "asymmetry": 0.0, "isotope": "121Sb", "quadrupole_coupling_size_MHz": 226, "highest_NQR_line_MHz": 67.8}}}, "structure": {"cell": {"a": 4.568, "c": 9.72}, "sites": [["Ba", "2g", 0, 0, 0.2462], ["Pd", "1c", "1/3", "2/3", 0], ["Cu", "1f", "2/3", "1/3", 0.5], ["Sb", "1d", "1/3", "2/3", 0.5], ["Sb", "1e", "2/3", "1/3", 0]], "relaxed_in": "r²SCAN+rVV10", "starting_structure": "a calculated one from the Open Quantum Materials Database"}, "ground_state": {"method": "r²SCAN+rVV10", "program": "our DFT code", "energy_above_hull_meV_per_atom": 0, "magnetic_order": "none"}, "notes_on_the_results": {"notes": ["By Löwdin's projections, Cu's d orbitals hold 9.79 electrons, and dxy + dx²−y² − (dxz + dyz)/2 − dz² is −0.05, with z along the axis of Vzz. These counts move charge from anions to cations, so they compare only between sites with like neighbours, and to about 0.03 electron. A positive imbalance makes Vzz more positive, but uneven p orbitals, which aren't counted, often outweigh it.", "At Ba, Pd, Sb1 and Sb2, a coarser mesh of k-points may change the gradient by up to a quarter, or by 0.04 × 10²¹ V/m² where it is small."]}, "run_times": {"this_property": ["Our DFT code, r²SCAN+rVV10 single point with electric field gradients (6 atoms, 2,916 k-points): 19 s on 16 vCPUs (AMD EPYC).", "Our DFT code, r²SCAN+rVV10 single point with electric field gradients (6 atoms, 1,372 k-points): 37 s on 4 vCPUs (AMD EPYC).", "Our DFT code, r²SCAN+rVV10 single point (6 atoms, 605 k-points): 31 s on 4 vCPUs (AMD EPYC).", "Together these used 9.6 vCPU-minutes."]}}